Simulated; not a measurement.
{"formula": "MnRh6Pt", "space_group": "P4/mmm", "property": "altermagnetism and spin splitting", "method": {"name": "r²SCAN", "program": "dft", "known_error": "Its classing of a given order agreed with a second analysis for all 137 antiferromagnets in our tests, so it is as sure as the calculated order and structure."}, "notes": ["The values leave out spin–orbit coupling.", "The remaining notes are on the crystal's structure and ground state.", "r²SCAN can give a metal moments that are too large, or that the real one lacks, and can choose the wrong order."], "values": {"is_altermagnet": false, "largest_spin_moment_within_a_sphere_μB": 3.74}, "structure": {"cell": {"a": 5.397, "c": 3.825}, "sites": [["Mn", "1a", 0, 0, 0], ["Rh", "2f", 0, 0.5, 0], ["Rh", "4k", 0.2476, 0.2476, 0.5], ["Pt", "1c", 0.5, 0.5, 0]], "relaxed_in": "r²SCAN", "starting_structure": "a calculated one from the Alexandria database"}, "ground_state": {"method": "r²SCAN", "program": "dft", "energy_above_hull_meV_per_atom": 76, "magnetic_order": "antiferromagnetic"}, "notes_on_the_results": {"notes": ["In the calculated order, spins are parallel out to 3.82 Å, and opposed in all of the Mn–Mn pairs at 5.40 Å and in all at 6.61 Å. The real crystal's pattern can be another.", "It isn't an altermagnet, since a translation takes one spin's atoms to the other's, which makes the two spins' bands the same at every k-point. None of the orders that were searched is one."]}}